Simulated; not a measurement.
{"reaction": "Sb(NMe2)3 + NH3 → Sb(NH2)(NMe2)2 + HNMe2", "what": "Exchange of NMe2 in tris(dimethylamido)antimony with NH3, in the gas", "ligands": {"NMe2": "dimethylamido", "NH2": "amido"}, "about": "Each species is calculated as one uncharged molecule in vacuum, in its lowest form found, whatever its form in a real solid, liquid or vapour. Molecules are chosen to fill series, and some have never been made.", "series": ["Exchange of NMe2 in M(NMe2)3 with NH3, in the gas", "Exchange of X in SbX3 with NH3, in the gas", "Exchange of NMe2 in Sb(NMe2)3 with a co-reactant, in the gas"], "method": {"program": "The DFT code, in Gaussian basis sets, with all electrons and scalar relativity (X2C).", "structures": "Shapes, conformers and spins were searched with the learned potential OrbMol-v2. The lowest few of each spin were then relaxed in PBE0-D3(BJ), which also gave the harmonic vibrations. That used x2c-TZVPPall on C and H, and the energies' basis on other atoms.", "energies": "Single points on those structures, each with a search for lower electronic states, in x2c-TZVPPall (quadruple zeta from K on) with added diffuse functions, and with no counterpoise correction. Open shells are unrestricted, and so is a singlet where that lowers it. Each species has the spin that is lowest in ωB97M-V, which is the main method. ωB97M(2) is a double hybrid.", "CCSD(T)": "On restricted Hartree–Fock orbitals, in x2c-TZVPPall, plus MP2's change on going to x2c-QZVPPall with added diffuse functions. Hf to Hg instead have cc-pwCVTZ-PP and cc-pwCVQZ-PP, with core potentials. The valence is correlated, with any shells just under it, and the rest is frozen. It isn't extrapolated to a complete basis.", "thermal_terms": "An ideal gas at 1 bar, of rigid rotors with PBE0-D3(BJ)'s unscaled harmonic vibrations. The entropy of modes under about 100 cm⁻¹ is damped by Grimme's formula. Only one conformer counts, so entropies and free energies of floppy molecules are rough. All the methods share these terms, and the spin–orbit shift.", "charges_and_bond_orders": "Intrinsic charges and spin populations come from the DFT code's own form of intrinsic atomic orbitals, and bond orders are Wiberg–Mayer indices in similar orbitals.", "spin_orbit_coupling": "Its shift is that of self-consistent two-component PBE0, in a triple-zeta basis with spin–orbit core potentials on heavy atoms. A light degenerate radical has its first-order lowering instead, and a free F, Cl or Br atom has its hydride's shift plus that lowering (an atom's from the DFT code's built-in PBE atom)."}, "check_against_measurements": "This reaction counts as unchecked, as the check had too few cases like it. On 30 measured exchange enthalpies (nearly all the mean, per ligand, of replacing all of a centre's halides, methyls or hydrides with HF or water), ωB97M-V is off by a mean of 5 kJ/mol (11%), and passes the marks that were set beforehand.", "check_of_the_search": "Of 139 random reactions that were searched again, with 2.5 times the effort and other random starts, 0 of 263 species and 2 of 32 saddles came out over 4 kJ/mol lower. The largest fall in a barrier was 41 kJ/mol (13%). The reaction enthalpies moved by a mean of 0.1 kJ/mol (0.04%). That leaves out 1 whose repeat hadn't ended.", "products_less_reactants": {"enthalpy_at_298_K_kJ_per_mol": {"ωB97M-V": 6.5, "PBE0-D3(BJ)": 5.9, "r²SCAN-D4": 5.8, "ωB97M(2)": 7.7, "CCSD(T)": 8.4}, "agreement": "The 5 values agree on its sign. They span 3 kJ/mol, or 40% of ωB97M-V's.", "its_parts_kJ_per_mol": {"ωB97M-V electronic energy": 4.7, "spin–orbit shift": 0.0, "PBE0-D3(BJ) zero-point energy": 5.1, "heating to 298 K": -3.4}, "PBE0-D3(BJ)_entropy_at_298_K_J_per_mol_K": 27, "ωB97M-V_Gibbs_energy_at_1_bar_kJ_per_mol": {"298 K": -2, "500 K": -8, "700 K": -15}, "D3(BJ)_dispersion's_part_of_PBE0's_value_kJ_per_mol": 10.9}, "barrier": {"path": "One step, in the reactant's spin, in which one molecule of the co-reactant binds to the centre, and passes a hydrogen to the leaving ligand's donor atom. No other mechanism was searched, and one may be faster. Any complex of the two reactants isn't calculated here. Where a Lewis acid meets a base such as NH3 or H2O, the barrier from their complex can be higher by 100 kJ/mol or more.", "search": "It's the lowest found in 32 tries with the learned potential OrbMol-v2, refined in PBE0-D3(BJ). Only the potential's own saddle, which lies close by, was followed downhill to both sides.", "check_against_measurements": "This kind of step is unchecked, as the check had no such case. A check on 9 measured activation energies (of β-hydride elimination from alkyls of B, Al and Ga, and of the decay of SiH4, Si2H6 and GeH4) missed its marks, as only 5 gave a saddle in PBE0. With ωB97M-V added for such saddles, 9 of the same cases give one, and ωB97M-V is off by a mean of 10 kJ/mol (6.3%), and most on Si2H6, whose saddle lies under its products. Its changes between like molecules are 83% off, and too few are clear for a verdict.", "from_the_separate_reactants_to_the_saddle_without_tunnelling": {"enthalpy_at_298_K_kJ_per_mol": {"ωB97M-V": 75.9, "PBE0-D3(BJ)": 62.8, "r²SCAN-D4": 57.5, "ωB97M(2)": 77.0, "CCSD(T)": 74.4}, "agreement": "The 5 values agree on its sign. They span 20 kJ/mol, or 26% of ωB97M-V's.", "its_parts_kJ_per_mol": {"ωB97M-V electronic energy": 83.0, "spin–orbit shift": 0.2, "PBE0-D3(BJ) zero-point energy": -2.1, "heating to 298 K": -5.2}, "PBE0-D3(BJ)_entropy_at_298_K_J_per_mol_K": -159, "ωB97M-V_Gibbs_energy_at_1_bar_kJ_per_mol": {"298 K": 123, "500 K": 155, "700 K": 185}, "D3(BJ)_dispersion's_part_of_PBE0's_value_kJ_per_mol": -15.4}, "saddle_in_PBE0-D3(BJ)": {"imaginary_wavenumber_cm⁻¹": 1007, "breaking": [{"bond": "N–H", "length_Å": 1.386, "order": 0.38}, {"bond": "Sb–N", "length_Å": 2.216, "order": 0.55}], "forming": [{"bond": "N–H", "length_Å": 1.202, "order": 0.5}, {"bond": "Sb–N", "length_Å": 2.433, "order": 0.37}], "moving_hydrogen's_intrinsic_charge_e": 0.29, "centre's_intrinsic_charge_e": 1.12, "atoms_Å": "Sb 0.000 0.000 0.000; C 0.428 -1.445 -2.533; N -0.140 -1.631 -1.216; C 0.048 -2.980 -0.747; H 1.499 -1.699 -2.579; H 0.309 -0.411 -2.857; H -0.089 -2.084 -3.260; H -0.509 -3.164 0.170; H -0.332 -3.677 -1.505; H 1.101 -3.245 -0.564; C -1.000 2.470 -1.419; N -1.169 1.046 -1.353; C -2.179 0.557 -2.245; H -0.201 2.793 -0.743; H -1.911 3.019 -1.133; H -0.729 2.808 -2.431; H -1.957 0.820 -3.292; H -3.174 0.974 -2.022; H -2.241 -0.530 -2.186; C -2.195 0.586 2.042; N -1.751 -0.542 1.245; C -2.858 -1.230 0.609; H -2.626 1.369 1.410; H -2.950 0.272 2.770; H -1.350 1.011 2.588; H -2.485 -2.009 -0.054; H -3.506 -1.685 1.366; H -3.458 -0.537 0.014; N 0.430 -1.518 1.853; H -0.920 -1.208 1.803; H 0.770 -2.466 1.768; H 0.998 -1.063 2.557"}}, "rates": {"method": "Transition-state theory for this one path, with no tunnelling or recrossing, for a free precursor molecule in 100 Pa of the co-reactant. It's capped where the step or its reverse would outrun the collisions of hard spheres 5 Å across. Where the two bind by over about 90 kJ/mol, most of the precursor can be held as their complex, and reacts more slowly than this. It's the forward rate alone, in the high-pressure limit, so a small molecule at a reactor's pressure can be far slower, and a surface far faster. The rates aren't checked against measurements, and an error of 10 kJ/mol changes one 8-fold at 300 °C. The methods share their entropies, whose error can be tenfold too, and isn't in the spread.", "200 °C": {"log10_of_the_rate_per_s": {"ωB97M-V": -6.6, "PBE0-D3(BJ)": -5.2, "r²SCAN-D4": -4.6, "ωB97M(2)": -6.7, "CCSD(T)": -6.5}, "spread_across_methods_in_powers_of_ten": 2.2, "in_ωB97M-V": {"set_by": "the saddle", "ΔH_kJ_per_mol": 77, "log10_of_the_prefactor_of_exp(−ΔH/RT)_per_s": 1.8}}, "300 °C": {"log10_of_the_rate_per_s": {"ωB97M-V": -5.0, "PBE0-D3(BJ)": -3.8, "r²SCAN-D4": -3.4, "ωB97M(2)": -5.1, "CCSD(T)": -4.9}, "spread_across_methods_in_powers_of_ten": 1.8, "in_ωB97M-V": {"set_by": "the saddle", "ΔH_kJ_per_mol": 78, "log10_of_the_prefactor_of_exp(−ΔH/RT)_per_s": 2.0}}, "400 °C": {"log10_of_the_rate_per_s": {"ωB97M-V": -3.9, "PBE0-D3(BJ)": -2.9, "r²SCAN-D4": -2.5, "ωB97M(2)": -4.0, "CCSD(T)": -3.8}, "spread_across_methods_in_powers_of_ten": 1.5, "in_ωB97M-V": {"set_by": "the saddle", "ΔH_kJ_per_mol": 79, "log10_of_the_prefactor_of_exp(−ΔH/RT)_per_s": 2.2}}}, "species": [{"species": "Sb(NMe2)3", "name": "tris(dimethylamido)antimony", "formula": "C6H18N3Sb", "spin": "singlet", "starts_relaxed": {"by the learned potential": 32, "by DFT, until clearly higher": 2}, "in_PBE0-D3(BJ)": {"bonds_to_the_centre": [{"ligand": "NMe2", "count": 1, "distances_Å": {"Sb–N": 2.039}, "bond_order": 0.8, "relaxed_force_constant_N_per_m": 249, "ligand's_intrinsic_charge_e": -0.36}, {"ligand": "NMe2", "count": 2, "distances_Å": {"Sb–N": 2.022}, "bond_order": 0.83, "relaxed_force_constant_N_per_m": 249, "ligand's_intrinsic_charge_e": -0.37}], "angles_degrees": {"N–Sb–N": [91, 107]}, "centre's_charge_e": {"intrinsic": 1.1, "Bader": 1.61}, "dipole_moment_D": 0.26, "highest_filled_level_eV": -5.73, "orbital_gap_eV": 5.36, "zero_point_energy_kJ_per_mol": 644.0, "entropy_at_298_K_J_per_mol_K": 510, "strongest_harmonic_infrared_bands_[cm⁻¹,km/mol]": [[976, 341], [1248, 108], [2955, 380], [2966, 326], [3008, 233]], "atoms_Å": "Sb 0.000 0.000 0.000; C 0.678 -1.683 -2.363; N -0.071 -1.697 -1.128; C 0.074 -2.948 -0.421; H 1.750 -1.900 -2.224; H 0.587 -0.712 -2.852; H 0.282 -2.442 -3.048; H -0.466 -2.913 0.527; H -0.349 -3.765 -1.018; H 1.123 -3.210 -0.211; C -0.588 2.531 -1.469; N -0.751 1.102 -1.520; C -1.870 0.682 -2.322; H 0.261 2.800 -0.834; H -1.476 3.050 -1.076; H -0.391 2.938 -2.470; H -1.748 1.020 -3.360; H -2.827 1.086 -1.957; H -1.939 -0.406 -2.331; C -1.801 0.024 2.379; N -1.577 -0.613 1.108; C -2.766 -1.190 0.539; H -2.554 0.826 2.330; H -2.151 -0.703 3.124; H -0.875 0.463 2.761; H -2.535 -1.662 -0.416; H -3.176 -1.960 1.205; H -3.559 -0.445 0.373"}}, {"species": "NH3", "name": "ammonia", "formula": "H3N", "smiles": "N", "spin": "singlet"}, {"species": "Sb(NH2)(NMe2)2", "name": "amidobis(dimethylamido)antimony", "formula": "C4H14N3Sb", "spin": "singlet", "starts_relaxed": {"by the learned potential": 32, "by DFT, until clearly higher": 3}, "in_PBE0-D3(BJ)": {"bonds_to_the_centre": [{"ligand": "NH2", "count": 1, "distances_Å": {"Sb–N": 2.035}, "bond_order": 0.85, "relaxed_force_constant_N_per_m": 255, "ligand's_intrinsic_charge_e": -0.37}, {"ligand": "NMe2", "count": 2, "distances_Å": {"Sb–N": 2.025}, "bond_order": 0.83, "relaxed_force_constant_N_per_m": 249, "ligand's_intrinsic_charge_e": -0.37}], "angles_degrees": {"N–Sb–N": [91, 108]}, "centre's_charge_e": {"intrinsic": 1.11, "Bader": 1.61}, "dipole_moment_D": 0.59, "highest_filled_level_eV": -5.71, "orbital_gap_eV": 5.21, "zero_point_energy_kJ_per_mol": 496.7, "entropy_at_298_K_J_per_mol_K": 458, "strongest_harmonic_infrared_bands_[cm⁻¹,km/mol]": [[977, 139], [1243, 109], [2960, 171], [2967, 233], [3011, 244]], "atoms_Å": "Sb 0.000 0.000 0.000; N -0.536 0.005 1.963; H -0.202 0.836 2.437; H -0.160 -0.799 2.450; C -2.513 1.734 0.176; N -1.180 1.607 -0.354; C -0.996 2.309 -1.597; H -2.603 1.178 1.109; H -2.740 2.787 0.390; H -3.281 1.370 -0.523; H 0.019 2.162 -1.978; H -1.141 3.388 -1.459; H -1.698 1.985 -2.382; C -2.437 -1.833 0.212; N -1.110 -1.662 -0.321; C -0.895 -2.384 -1.548; H -2.551 -1.261 1.133; H -2.621 -2.890 0.448; H -3.219 -1.516 -0.495; H -0.996 -3.465 -1.386; H 0.113 -2.204 -1.932; H -1.609 -2.107 -2.340"}}, {"species": "HNMe2", "name": "dimethylamine", "formula": "C2H7N", "smiles": "CNC", "spin": "singlet"}], "run_times": ["search over shapes, conformers and spins, with the learned potential OrbMol-v2, 4 runs (4 to 28 atoms): 11 to 297 s each on 4 vCPUs (AMD EPYC).", "PBE0-D3(BJ) relaxations and vibrations, in the DFT code (28 atoms): 265 s on 16 vCPUs (AMD EPYC).", "single points in four functionals, with PBE0's charges and bond orders, in the DFT code, 2 runs (28 to 32 atoms): 143 to 185 s each on 16 vCPUs (AMD EPYC, Intel Xeon).", "PBE0-D3(BJ) relaxations and vibrations, in the DFT code, 2 runs (4 to 10 atoms): 7 to 17 s each on 4 vCPUs (AMD EPYC).", "single points in four functionals, with PBE0's charges and bond orders, in the DFT code, 2 runs (4 to 10 atoms): 15 to 28 s each on 4 vCPUs (AMD EPYC).", "PBE0-D3(BJ) relaxations and vibrations, in the DFT code (22 atoms): 496 s on 8 vCPUs (AMD EPYC).", "single points in four functionals, with PBE0's charges and bond orders, in the DFT code (22 atoms): 143 s on 8 vCPUs (AMD EPYC).", "PBE0 single points without and with spin–orbit coupling, in the DFT code, 3 runs (22 to 32 atoms): 16 to 45 s each on 8 vCPUs (AMD EPYC).", "CCSD(T) in a triple-zeta basis, and MP2 in a quadruple-zeta one, in the DFT code, 2 runs (28 to 32 atoms): 38 to 64 s each on one H200.", "PBE0 single points without and with spin–orbit coupling, in the DFT code, 2 runs (4 to 10 atoms): 3 to 4 s each on 4 vCPUs (AMD EPYC).", "CCSD(T) in a triple-zeta basis, and MP2 in a quadruple-zeta one, in the DFT code (4 atoms): 3 s on 4 vCPUs (AMD EPYC).", "CCSD(T) in a triple-zeta basis, and MP2 in a quadruple-zeta one, in the DFT code (22 atoms): 451 s on 32 vCPUs (AMD EPYC).", "CCSD(T) in a triple-zeta basis, and MP2 in a quadruple-zeta one, in the DFT code (10 atoms): 11 s on 8 vCPUs (AMD EPYC).", "search for the saddle point, with the learned potential OrbMol-v2 (32 atoms): 988 s on 4 vCPUs (AMD EPYC).", "PBE0-D3(BJ) saddle search and vibrations, in the DFT code (32 atoms): 222 s on 16 vCPUs (AMD EPYC)."]}